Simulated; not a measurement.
{"formula": "Ti2Mo", "space_group": "Pnma", "property": "orbital make-up of the electronic states", "method": {"name": "r²SCAN, with Löwdin's projections of the states", "program": "our DFT code", "known_error": "In our tests on 61 crystals, our DFT code and VASP agreed within 0.05 eV on a centre and 1 point on a share nine times in ten, but another choice of orbitals often changes a share by 10 to 60% of itself, and typically moves a centre by 0.1 eV, or by 0.3 for an early metal's d and 0.7 for a metal's p."}, "notes": ["Our DFT code projects the states on free atoms' orbitals, made orthogonal by Löwdin's method, and our own script averages over energy, so counts and shares are approximate.", "A shell's centre is the mean energy of the middle 80% of its filled states, over all its element's atoms, and its marks are the means around their 10% and 90% points. Its count includes its share of the bonds, so a formally empty shell has one too.", "Energies are from the Fermi level, and states are counted down to −17 eV. A shell may have gaps between its marks, so its centre is a mean and needn't be a level. Weight in a distant band can pull a mark far out, and the centre too.", "Densities of states are of both spins, and are converged to about 5%, except beside narrow peaks and in dips. Those at the Fermi level are averaged over about 0.1 eV, so beside a steep edge they take in its tail.", "The rest of the states lies in shells that aren't named, such as most elements' outer s, or in no orbital, as between the atoms. Most metals' empty p shells aren't projected on, so their neighbours' counts and shares take in part of that weight."], "structure": {"cell": {"a": 5.46, "b": 4.473, "c": 8.047}, "sites": [["Ti", "4c", 0.0439, 0.25, 0.2226], ["Ti", "4c", 0.1715, 0.25, 0.5609], ["Mo", "4c", 0.1737, 0.25, 0.8978]], "relaxed_in": "r²SCAN", "starting_structure": "a calculated one from the Alexandria database"}, "values": {"filled_shells": {"Ti 3d": {"electrons_per_atom": 2.8, "centre_eV": -1.6, "lower_mark_eV": -3.1, "upper_mark_eV": -0.3}, "Mo 4d": {"electrons_per_atom": 5.6, "centre_eV": -1.83, "lower_mark_eV": -3.2, "upper_mark_eV": -0.7}}, "states_at_the_fermi_level_per_eV_per_atom": 1.13, "mean_states_per_eV_per_atom_in_ranges_from_the_fermi_level": {"−1.5 to 0 eV": 1.29, "−0.3 to 0 eV": 0.76, "0 to 0.3 eV": 1.24, "0 to 1.5 eV": 1.06}, "shares_at_the_fermi_level_percent": {"Ti 3d": 74, "Mo 4d": 14, "the rest": 12}, "states_at_the_fermi_level_per_eV_per_atom_of_its_element": {"Ti 3d": 1.24, "Mo 4d": 0.48}}, "ground_state": {"method": "r²SCAN", "program": "our DFT code", "energy_above_hull_meV_per_atom": 40, "magnetic_order": "none"}, "notes_on_the_results": {"notes": ["Within 1.5 eV of the Fermi level the density of states, per eV and atom and averaged over about 0.1 eV, is highest (1.91) at −1.35 eV. It stays above half of that from −1.93 to −0.38 eV, which reaches beyond those 1.5 eV. Within 1.5 eV of the Fermi level it is lowest (0.69) at −0.20 eV.", "The remaining notes are on the crystal's structure and ground state.", "The crystal lies 40 meV per atom above another structure of this formula, one built by analogy with a form of TiTaMo, in space group C2/m."]}, "run_times": {"this_property": ["Our DFT code, r²SCAN single point with density of states (12 atoms, 280 k-points, 1,440-point k-mesh for the density of states): 45 s on 16 vCPUs (Intel Xeon)."]}}